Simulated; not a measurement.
{"formula": "Mn2FeGe3", "space_group": "Cmmm", "property": "surface energy and work function", "of": {"face": "(0 0 1)", "termination": "half a plane of Ge, with Mn2FeGe at 2.05 Å beneath it as cut"}, "method": {"name": "r²SCAN on a slab", "program": "dft", "known_error": "In our r²SCAN tests on four faces of Fe and Ni, work functions were 0.25 to 1.0 eV too low, and Fe's mean surface energy matched measurement; other magnets' are untested."}, "notes": ["The slab was started in the crystal's magnetic order, and no other was tried at the face.", "The surface stress is rough: in our test on one face of a metal, it went from 0.8 to 1.9 N/m with the mesh and the thickness.", "The moments are sizes, for each element's outermost atoms, however deep those lie. Each is within a sphere whose radius is about 0.4 of its atom's shortest bond, so a change in that bond at the face changes the value by that alone.", "The cut leaves half of one plane on each side, and a face that ends in a whole plane can have very different values.", "The cut breaks 18.4 Mn–Ge (2.51 Å), 9.2 Fe–Ge (2.49 Å) and 4.6 Ge–Ge (2.85 Å) bonds per nm², for the two new faces together.", "The slab is bare and stoichiometric. A learned potential (PET-OMat) chose its cut and starting positions, from which r²SCAN relaxed it. A reconstruction may have been missed, and no other thickness was tried.", "The remaining notes are on the crystal's structure and ground state.", "r²SCAN puts the magnetic metals Cr, Fe and Co too low in energy beside many of their compounds, so one that has been made can seem unstable, most of all where that element is among its competing phases.", "r²SCAN can give a metal moments that are too large, or that the real one lacks, and can choose the wrong order."], "values": {"surface_energy_J_per_m2": 1.53, "work_function_eV": 4.94, "tensile_surface_stress_averaged_over_directions_N_per_m": 0.5, "outer_atoms_move_out_from_slab_middle_A": {"Ge": -0.05}, "moment_within_spheres_of_topmost_atoms_μB": {"Mn": {"least": 2.32, "greatest": 3.2}, "Fe": 2.02}, "their_moment_within_spheres_in_the_crystal_μB": {"Mn": 2.44, "Fe": 1.88}}, "structure": {"cell": {"a": 5.057, "b": 8.614, "c": 4.094}, "sites": [["Mn", "4e", 0.25, 0.25, 0], ["Fe", "2a", 0, 0, 0], ["Ge", "2b", 0.5, 0, 0], ["Ge", "4j", 0, 0.1654, 0.5]], "relaxed_in": "r²SCAN", "starting_structure": "a calculated one from the Open Quantum Materials Database", "slab": {"atoms": 36, "thickness_A": 12.3, "surface_cell": {"a": 5.06, "b": 8.61, "gamma": 90.0}}}, "ground_state": {"method": "r²SCAN", "program": "dft", "energy_above_hull_meV_per_atom": 54, "magnetic_order": "ferromagnetic"}, "notes_on_the_results": {"notes": ["Another cut of this face gives 1.41 J/m², as the mean of its two sides."]}, "run_times": {"this_property": ["The learned potential PET-OMat, first guess at the structure, which DFT may not use (6 atoms): 10 s on 4 vCPUs (AMD EPYC).", "The learned potential PET-OMat, screening and relaxations of candidate slabs, 3 runs (at most 96 atoms): from 36 s (1 face) to 2.6 min (12 faces) on 16 vCPUs (AMD EPYC), summing to 3.8 min.", "r²SCAN relaxation in a fixed cell (18 atoms, 64 k-points, spin-polarised, cell with vacuum, 5 steps): 1.9 min on 4 vCPUs (Intel Xeon 6975P-C).", "r²SCAN relaxation in a fixed cell, 3 runs (spin-polarised, cell with vacuum, 5 steps): from 46 s (18 atoms, 72 k-points) to 2.0 min (36 atoms, 40 k-points) on 16 vCPUs, summing to 4.4 min.", "r²SCAN single point, 5 runs (spin-polarised): from 82 s (6 atoms, 1,936 k-points) to 9.4 min (18 atoms, 154 k-points, cell with vacuum) on 4 vCPUs, summing to 21 min.", "r²SCAN single point, 2 runs (36 atoms, 77 k-points, spin-polarised, cell with vacuum): 1.7 to 1.9 min each on 16 vCPUs (AMD EPYC).", "r²SCAN single point, 2 runs (12 atoms, spin-polarised): 4 s (1,232 k-points) and 5 s (1,155 k-points) on one H100 GPU.", "r²SCAN relaxation in a fixed cell, 2 runs (spin-polarised, cell with vacuum, 5 steps): 61 s (18 atoms, 72 k-points) and 2.1 min (36 atoms, 40 k-points) on 16 vCPUs (Intel Xeon).", "r²SCAN single point, 3 runs (spin-polarised): from 38 s (18 atoms, 154 k-points, cell with vacuum) to 2.1 min (36 atoms, 77 k-points, cell with vacuum) on 16 vCPUs, summing to 3.5 min.", "Together these used 6.5 vCPU-hours and 9 s of an H100.", "These runs were for 6 cuts of its faces together."]}}